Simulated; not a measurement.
{"formula": "BN", "space_group": "P-6m2", "property": "Pockels effect", "method": {"name": "r²SCAN perturbation theory for χ⁽²⁾, the Raman tensors and the Born charges, and r²SCAN+rVV10 finite displacements for the vibrations at Γ, in a clamped cell at 0 K and at low optical frequency", "program": "The DFT code, with our own scripts for combining those by Veithen, Gonze and Ghosez's formula", "known_error": "In our tests on ten bulk crystals with gaps over 1.5 eV in r²SCAN, a main entry was typically 16% from the measured one and 0.6 to 1.3 times it, but three or four times off against films of AlN and GaN, and other entries were rougher."}, "notes": ["r is in Voigt's notation, with x along a and z along c. Symmetry gives the entries that aren't listed, and all change sign in the inverted crystal.", "Each largest value is over all polarisations of the light and directions of the field. The field's sense, which isn't given, is the one that makes r positive, and its parts' signs follow that.", "A field E changes the refractive index n by −n³rE/2.", "The remaining notes are on the crystal's structure and ground state.", "The gap in r²SCAN+rVV10 is typically 20 to 30% too narrow, by our tests."], "structure": {"cell": {"a": 2.5, "c": 6.508}, "sites": [["B", "1a", 0, 0, 0], ["B", "1d", "1/3", "2/3", 0.5], ["N", "1b", 0, 0, 0.5], ["N", "1e", "2/3", "1/3", 0]], "relaxed_in": "r²SCAN+rVV10", "starting_structure": "a calculated one from the Alexandria database"}, "values": {"largest_r_pm_per_V": 4.08, "largest_n3r_pm_per_V": 39.0, "largest_n3r_over_the_permittivity_along_the_field_pm_per_V": 6.19, "of_the_largest_r": {"light_polarised": "along a", "field": "at θ = 90° from z and φ = 90° from x", "electrons_part_pm_per_V": 2.86, "ions_part_pm_per_V": 1.22, "clamped_permittivity_along_the_field": 6.3, "vibrations_that_give_most": [{"frequency_cm-1": 1371, "part_pm_per_V": 1.05, "kinetic_energy": "56% on B and 44% on N"}, {"frequency_cm-1": 1375, "part_pm_per_V": 0.19, "kinetic_energy": "56% on B and 44% on N"}]}, "r_pm_per_V": {"r22": 4.08}, "electrons_parts_pm_per_V": {"r22": 2.86}, "ions_parts_pm_per_V": {"r22": 1.22}, "refractive_indices_for_light_polarised": {"across c": 2.122, "along c": 1.636}}, "measured": ["Measured on BN (hexagonal (h-BN), P63/mmc): refractive index 2.1 (in the basal plane).", "Measured on BN (P63/mmc): refractive index 1.5333 (single crystal, at 1000 nm, along c, imaging spectroscopic ellipsometry).", "Measured on BN (P63/mmc): refractive index 1.5364 (single crystal, at 589 nm, along c, imaging spectroscopic ellipsometry).", "Measured on BN (phase not stated): refractive index 2.08 (in the basal plane, at 540-2400 GHz).", "Measured on BN (phase not stated): refractive index 2.05 (along c, at 540-3540 GHz)."], "ground_state": {"method": "r²SCAN+rVV10", "program": "dft", "energy_above_hull_meV_per_atom": 0, "magnetic_order": "none"}, "notes_on_the_results": {"notes": ["The electrons' response keeps r²SCAN's own gap, which is about 4.9 eV on its k-mesh, though a mesh can miss the band edges. The cell is clamped, as above its acoustic resonances, so the part that a piezoelectric strain adds is left out.", "The product n³r is largest for about the same light and field as r.", "The ratio of n³r to the clamped permittivity along the field is largest for about the same light and field as r."]}, "run_times": {"this_property": ["r²SCAN DFPT Raman tensors and χ⁽²⁾ with their ground state (4 atoms, 108 k-points, 400-point k-mesh for the density and further k-points of its own for the field's response): 6 s on 16 vCPUs (Intel Xeon).", "r²SCAN+rVV10 finite-difference Γ-point phonons with their ground state (4 atoms, 324 k-points): 28 s on 4 vCPUs (Intel Xeon).", "r²SCAN DFPT permittivity and Born charges with their ground state (4 atoms, 324 k-points, further k-points of its own for the field's response): 8 s on 4 vCPUs (AMD EPYC).", "Together these used 4.0 vCPU-minutes."]}}